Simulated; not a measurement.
{"guest": "N", "face": "NiSi(111)", "about": "N on the face and between the atoms under it. That bears on whether it gathers at the face of a growing film of NiSi, or is buried in it. The face was cut from the crystal with a = 5.16, b = 3.36, c = 5.60 Å, with Ni and Si outermost.", "coverage": "8 N atoms in the cell, or 10.4 on each nm². One goes under the face while the others stay on their sites.", "method": "Plane-wave PAW DFT in VASP 6.6.1, with its usual datasets at 450 eV. rev-vdW-DF2 made the structures, from the proposals of the learned potential PET-MAD. RPBE, BEEF-vdW and r²SCAN+rVV10 are single points on those, with all lengths scaled to each one's own lattice. The face is an ideal one, in a small cell with no other defect, and energies are electronic unless they say otherwise. The slab is Ni36Si40, 10.7 Å thick with its lowest 26 atoms held, in a cell of 0.77 nm² by 24.3 Å. Its k-mesh is 2×3 shifted for structures and 4×5 shifted for energies, which are extrapolated from a Gaussian smearing of 0.2 eV, and have a dipole correction. The slab's runs have no spin, and each state was tested for a magnet from one start in rev-vdW-DF2. As the clean slab relaxed, an atom moved by 0.33 Å from the ideal cut. Against rev-vdW-DF2's, lengths are +1.0% in RPBE, +0.5% in BEEF-vdW, -0.8% in r²SCAN+rVV10. A depth is measured from the surface that a ball of radius 4 Å traces as it rolls over the film's nuclei. An atom is on the face where that is negative, shallow down to 2.15 Å, and deep from there to 4.3 Å.", "search": "PET-MAD relaxed 64 layers on the lone atom's sites, and DFT 1 of them. The layer is the lowest whose atoms all stay apart and on the face. The atom that goes under is PET-MAD's most weakly bound, among those whose removal moves no other by over 0.9 Å, if there are any. PET-MAD relaxed 480 starts of that atom, on the face and under it, and found 95 minima that leave the other atoms on their sites. DFT relaxed the lowest few of each zone. A zone's state is the lowest that ended there. Any structure in which whole planes of the film had slid was set aside, even if lower, since these values are for the unfaulted film. PET-MAD then tried 96 bands between near minima, and 48 pushes of the atom. A top is the highest saddle that DFT converged on the lowest route that was found between two states, and was followed down on both sides. A route may begin at any site on the face whose depth is less than −0.8 Å, since moves along the face are taken to be easier. A lower state or route may exist, and a hop this near the face needn't have the bulk's barrier. Last, as a test, each buried state with a film atom over 0.6 Å off its clean site was shaken at random, by about 0.08 Å an atom, and relaxed again. One such shake can miss an unstable state.", "known_errors": ["Our check against measurements, mostly quoted ones, had only lone atoms in pure metals, with no halogen and only two on a lattice site. It added the interstitials' zero-point energies. For the deepest H's energy against the enthalpy of solution in the bulk, in 14 cases (H), rev-vdW-DF2 was off by a mean 0.11 eV (24% of their mean size), and by 21% in the changes between them, which met our mark. The first figure is 42% in RPBE, 52% in BEEF-vdW and 23% in r²SCAN+rVV10. For the face's state against the deepest, beside the enthalpy of segregation, in 15 cases (C, S, Si and H), rev-vdW-DF2 was off by a mean 0.29 eV (23% of their mean size), and by 56% in the changes between them, which missed our mark. The first figure is 25% in RPBE, 25% in BEEF-vdW and 30% in r²SCAN+rVV10. Those on a lattice site were off by 0.70 eV (50%) and 0.75 eV (79%), against measurements that we had marked beforehand as weak.", "For the barriers against measured ones, most of which are of diffusion in the bulk and were set beside the inner hop's, in 15 cases (C, H, N and O), rev-vdW-DF2 was off by a mean 0.24 eV (18% of their mean size), and by 34% in the changes between them, which missed our mark. The first figure is 17% in RPBE, 19% in BEEF-vdW and 19% in r²SCAN+rVV10.", "In random samples, the differences between a case's states and tops moved by a mean 0.01 eV (1% of their mean size) and at most 0.10 eV, in 174 cases, with two more k-points each way in rev-vdW-DF2. Lone atoms' formation energies then moved by a mean 0.01 eV (1% of their mean size) and at most 0.14 eV, in 171 cases. The Bader charges' grid wasn't tested.", "Our DFT code, a second code with its own datasets, differed on the energies between states and tops by a mean 0.02 eV (1% of their mean size) and at most 0.14 eV, in 122 cases, and in r²SCAN+rVV10 by a mean 0.02 eV (1% of their mean size) and at most 0.15 eV, in 122 cases. It didn't repeat the formation energies.", "On lattice sites, a larger slab moved those differences in rev-vdW-DF2 by a mean 0.11 eV (13% of their mean size) and at most 0.53 eV, in 18 cases, and the formation energies by a mean 0.09 eV (5% of their mean size) and at most 0.59 eV, in 20 cases.", "Between the atoms, a larger slab moved those differences in rev-vdW-DF2 by a mean 0.08 eV (4% of their mean size) and at most 0.37 eV, in 9 cases, and the formation energies by a mean 0.05 eV (4% of their mean size) and at most 0.20 eV, in 9 cases.", "With three times the starts, on the same potential, 1 of 119 states and 1 of 15 tops were new or over 0.05 eV lower."], "states": {"on the face": {"mean_formation_energy_eV": {"from": "NH3 less 3/2 H2, in the gas", "rev-vdW-DF2": 0.19, "RPBE": 0.58, "BEEF-vdW": 0.27, "r²SCAN+rVV10": 0.18, "range": "0.40 eV, 131% of their mean size", "signs": "agree"}, "in_rev-vdW-DF2": {"depth_Å": -1.16, "height_over_the_clean_face's_outermost_atoms_Å": 0.76, "nearest_neighbours_Å": {"Si": [1.71, 1.73], "Ni": [1.91]}, "nearest_other_guest_Å": 2.77, "bader_charge_e": -1.91, "largest_move_of_a_film_atom_Å": 1.05, "strain_energy_of_the_film_without_its_guests_on_the_structures_mesh_eV": 5.1, "wavenumbers_cm-1": "472 582 754", "it_and_its_neighbours_Å": "N 0.00 0.00 0.76; Si 1.19 1.12 0.25; Si 0.31 -1.46 -0.11; Ni -1.18 0.89 -0.44; N -3.53 3.33 1.00; N -3.49 -1.48 0.27; N 3.80 3.38 0.43; N -4.71 0.85 0.70; N -0.70 -2.79 0.46; N 0.98 2.88 0.42; N 2.70 0.41 0.29"}}, "shallow": {"energy_over_that_on_the_face_eV": {"rev-vdW-DF2": 0.34, "RPBE": 0.54, "BEEF-vdW": 0.46, "r²SCAN+rVV10": 0.42, "range": "0.20 eV, 45% of their mean size", "signs": "agree"}, "in_rev-vdW-DF2": {"depth_Å": 1.25, "height_over_the_clean_face's_outermost_atoms_Å": -1.25, "nearest_neighbours_Å": {"Si": [1.78, 1.79], "Ni": [1.92, 2.17]}, "nearest_other_guest_Å": 2.63, "bader_charge_e": -1.77, "largest_move_of_a_film_atom_Å": 1.25, "strain_energy_of_the_film_without_its_guests_on_the_structures_mesh_eV": 6.54, "wavenumbers_cm-1": "340 556 742", "it_and_its_neighbours_Å": "N 0.00 0.00 -1.25; Si -0.25 1.61 -1.97; Si 0.71 -0.05 0.39; Ni 0.50 -0.64 -2.99; Ni -1.25 -1.74 -1.53; N 2.28 0.58 0.60; N 1.82 3.46 0.43; N -0.51 0.84 1.19; N 1.09 -1.75 0.68; N 4.61 2.14 0.23; N -3.31 0.31 0.84; N -1.74 -2.30 0.48"}}, "deep": {"energy_over_that_on_the_face_eV": {"rev-vdW-DF2": 1.34, "RPBE": 1.58, "BEEF-vdW": 1.6, "r²SCAN+rVV10": 1.58, "range": "0.26 eV, 17% of their mean size", "signs": "agree"}, "in_rev-vdW-DF2": {"depth_Å": 3.83, "height_over_the_clean_face's_outermost_atoms_Å": -4.15, "nearest_neighbours_Å": {"Si": [1.74, 1.79], "Ni": [1.95, 2.09, 2.13]}, "nearest_other_guest_Å": 4.91, "bader_charge_e": -1.83, "largest_move_of_a_film_atom_Å": 1.0, "strain_energy_of_the_film_without_its_guests_on_the_structures_mesh_eV": 5.54, "wavenumbers_cm-1": "354 509 744", "it_and_its_neighbours_Å": "N 0.00 0.00 -4.15; Si 0.85 1.03 -5.27; Si -1.41 0.28 -3.08; Ni 0.70 -1.54 -5.14; Ni -1.57 -0.01 -5.53; Ni 0.82 0.14 -2.20; N 1.99 1.18 0.81; N 1.99 -3.60 0.47; N -0.83 1.33 0.50; N 0.79 -1.23 0.85; N 4.35 2.71 0.49; N -3.59 0.83 0.26; N -2.04 -1.78 0.37"}}}, "barriers": {"rates": "By transition-state theory for one atom, at kT/h over the highest in free energy of the top and the two states, with no tunnelling or count of equivalent paths. Only that atom vibrates, harmonically and as in rev-vdW-DF2, with modes under 50 cm⁻¹ raised to that. At a top it has the two modes across its own motion.", "°C": [200, 300, 400], "from the face to the shallow state": "Unknown, which doesn't show that it's high. The search with the potential found no route.", "from the shallow state to the deep state": {"route": "PET-MAD's route has 6 saddles, of which DFT tried the highest 3. DFT tried the tops of 2 routes.", "inward": {"barrier_eV": {"rev-vdW-DF2": 1.84, "RPBE": 1.81, "BEEF-vdW": 1.87, "r²SCAN+rVV10": 2.04, "range": "0.23 eV, 12% of their mean size"}, "rev-vdW-DF2_zero_point_change_to_the_top_eV": -0.03, "rev-vdW-DF2_prefactor_at_300_°C_per_s": "7.8e+12", "log10_rate_constant_per_s": {"rev-vdW-DF2": [-6.4, -3.0, -0.6], "RPBE": [-6.0, -2.7, -0.4], "BEEF-vdW": [-6.7, -3.3, -0.8], "r²SCAN+rVV10": [-8.5, -4.7, -2.1], "range": [2.5, 2.0, 1.7]}}, "outward": {"barrier_eV": {"rev-vdW-DF2": 0.85, "RPBE": 0.76, "BEEF-vdW": 0.73, "r²SCAN+rVV10": 0.87, "range": "0.14 eV, 17% of their mean size"}, "rev-vdW-DF2_zero_point_change_to_the_top_eV": -0.03, "rev-vdW-DF2_prefactor_at_300_°C_per_s": "7.6e+12", "log10_rate_constant_per_s": {"rev-vdW-DF2": [4.2, 5.7, 6.8], "RPBE": [5.1, 6.5, 7.5], "BEEF-vdW": [5.4, 6.7, 7.7], "r²SCAN+rVV10": [3.9, 5.5, 6.6], "range": [1.5, 1.2, 1.1]}}, "top_in_rev-vdW-DF2": {"depth_Å": 2.71, "height_over_the_clean_face's_outermost_atoms_Å": -2.89, "nearest_neighbours_Å": {"Si": [1.8, 1.85, 2.14], "Ni": [1.97]}, "nearest_other_guest_Å": 3.21, "bader_charge_e": -1.81, "largest_move_of_a_film_atom_Å": 1.97, "strain_energy_of_the_film_without_its_guests_on_the_structures_mesh_eV": 6.63, "wavenumbers_cm-1": "497 616", "it_and_its_neighbours_Å": "N 0.00 0.00 -2.89; Si -1.76 0.12 -3.21; Si 0.63 -1.74 -2.84; Ni 1.00 1.15 -1.64; Si 0.47 0.42 -4.94; N 2.34 1.01 1.38; N 1.85 3.76 0.51; N -0.36 1.03 0.13; N 1.10 -1.48 0.77; N 4.63 2.54 0.39; N -3.22 0.69 0.53; N -1.80 -2.00 0.41"}, "minima_on_its_two_sides_in_rev-vdW-DF2": {"outer": {"is": "shallow", "depth_Å": 2.13, "eV_against_the_top_on_the_structures_mesh": -0.78}, "inner": {"is": "deep", "depth_Å": 3.38, "eV_against_the_top_on_the_structures_mesh": -0.28}}}}, "doubts": ["Some of these results are doubtful; see the notes after them."], "notes_on_the_results": {"doubts": ["The shallow state has a whole plane of the film shifted sideways by 0.5 Å, so its energy may depend on the slab's size.", "The shallow state isn't the lowest that was found. A structure with one of the film's atoms moved by over 1.5 Å lies 0.53 eV lower, in rev-vdW-DF2 on the structures' mesh, and such structures weren't sought for themselves.", "The top before the deep state has a whole plane of the film shifted sideways by 0.5 Å, so its energy may depend on the slab's size."]}, "run_times": ["rev-vdW-DF2 single points on a crystal at several volumes in VASP (8 atoms): 1,259 s on 16 vCPUs (AMD EPYC).", "RPBE single points on a crystal at several volumes in VASP (8 atoms): 200 s on 16 vCPUs (AMD EPYC).", "BEEF-vdW single points on a crystal at several volumes in VASP (8 atoms): 592 s on 16 vCPUs (AMD EPYC).", "r²SCAN+rVV10 single points on a crystal at several volumes in VASP (8 atoms): 719 s on 16 vCPUs (AMD EPYC).", "a search with the learned potential PET-MAD, 8 runs (76 to 84 atoms): 28 to 5,688 s each on 16 vCPUs (AMD EPYC, Intel Xeon).", "rev-vdW-DF2 relaxation of a slab in VASP, with the learned potential PET-MAD choosing the steps, 17 runs (76 to 84 atoms): 354 to 1,920 s each on 16 vCPUs (AMD EPYC, Intel Xeon).", "rev-vdW-DF2 single point on a slab in VASP, with Bader's charges by critic2, 9 runs (76 to 84 atoms): 749 to 1,281 s each on 16 vCPUs (AMD EPYC, Intel Xeon).", "RPBE, BEEF-vdW and r²SCAN+rVV10 single points on a slab in VASP, 5 runs (76 to 84 atoms): 3,639 to 5,486 s each on 16 vCPUs (AMD EPYC).", "rev-vdW-DF2 test for spin in VASP (76 atoms): 4,757 s on 16 vCPUs (AMD EPYC).", "rev-vdW-DF2 test for spin, force constants of a guest, and single point without it in VASP, 5 runs (84 atoms): 1,999 to 2,810 s each on 16 vCPUs (AMD EPYC, Intel Xeon).", "rev-vdW-DF2 search for a saddle in VASP, with the learned potential PET-MAD choosing the steps, 4 runs (84 atoms): 1,306 to 2,588 s each on 16 vCPUs (AMD EPYC, Intel Xeon).", "rev-vdW-DF2 relaxations from a saddle's two sides in VASP, with the learned potential PET-MAD choosing the steps (84 atoms): 2,132 s on 16 vCPUs (AMD EPYC).", "rev-vdW-DF2 band between two minima in VASP, with the learned potential PET-MAD choosing the steps (84 atoms): 5,561 s on 32 vCPUs (AMD EPYC).", "rev-vdW-DF2 relaxation of a molecule, and its single points in four functionals, in VASP, 2 runs (2 to 4 atoms): 132 to 197 s each on 16 vCPUs (AMD EPYC, Intel Xeon)."]}